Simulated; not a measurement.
{"formula": "YTe3", "space_group": "Cmcm", "property": "phonon-limited electrical resistivity", "method": {"name": "An attempt at harmonic phonons and their coupling to the electrons by linear response in r²SCAN, without spin–orbit coupling, and then at the Boltzmann equation, whose result our own script scales to the converged plasma energy", "program": "dft", "known_error": "In our tests, several metals that have been made had an imaginary phonon in PBEsol, and of the 48 that didn't, three had one in r²SCAN."}, "notes": ["The DFT code relaxed the crystal again in r²SCAN, where its volume is 3.2% larger and its cell's proportions change by 2%. Linear response gave its harmonic phonons and their coupling to the electrons, on a mesh that stands for a supercell 13 Å wide. The electrons' smearing of 0.4 eV, with which the phonons were calculated, can hide a weak charge-density wave. For the sums over the Fermi surface, the phonons and their coupling were interpolated onto a much denser mesh.", "The second relaxation and the linear response have no dispersion forces."], "caution": "Some of these results are doubtful; see the notes after them.", "structure": {"cell": {"a": 4.271, "b": 25.746, "c": 4.363}, "sites": [["Y", "4c", 0, 0.1702, 0.25], ["Te", "4c", 0, 0.2942, 0.25], ["Te", "4c", 0, 0.5726, 0.25], ["Te", "4c", 0, 0.9272, 0.25]], "relaxed_in": "r²SCAN+rVV10", "starting_structure": "a calculated one from the Materials Project"}, "values": {"resistivity_300K_microohm_cm": null}, "ground_state": {"method": "r²SCAN+rVV10", "program": "dft", "energy_above_hull_meV_per_atom": 0, "magnetic_order": "none"}, "notes_on_the_results": {"notes": ["No value is given. In r²SCAN it has an imaginary harmonic phonon, of 2.7i meV at q = (0, 0, 0.25) in the reciprocal axes of the cell that is given. The crystal may distort, or be held by its atoms' own motion, or the functional may be wrong. A mode this small can also come from too few k-points. In that phonon, Te has 98% of the atoms' mean square displacement. That displacement is 100% along a. Of the mean square motion between Te and its nearest neighbours (Y and Te), 44% is along the bonds and the rest across them. There were 2 runs, in which the phonons' mesh, the k-points and the Fermi surface's mesh stood for supercells of the following widths. At 13, 39 and 103 Å, the softest phonons depended much on their interpolation, and λ was 0.84. At 17, 34 and 102 Å, a calculated phonon was imaginary, at 2.7i meV. The last run that gave numbers is the one at 13, 39 and 103 Å.", "The run's numbers follow all the same. They may be far off.", "By the Boltzmann equation, phonons give a perfect crystal 38.9 μΩ cm at 300 K, as the inverse of its mean conductivity. It is 28.5 along a, 5421 along b and 23.8 along c.", "Carriers, in r²SCAN: a plasma energy of 5.92 eV, 0.19 states per eV per atom at the Fermi level, and a root mean square speed of 1.48 × 10⁶ m/s. The plasma energy is a root mean square over directions. It is 7.14 along a, 0.422 along b and 7.34 along c. The density of states is averaged over much less than 0.1 eV, and a mean over that range differs from it.", "Scattering: λ = 0.84, and λ_tr = 1.36 with each collision counted by how much it turns the current. Half of λ_tr comes from phonons under 8.3 meV. The lifetime, by Drude's formula, is 3.60 fs.", "In μΩ cm, the resistivity is 1207 λ_tr over the square of the plasma energy in eV, times 0.99 for how fully 300 K excites the phonons, and times 0.84 for the rest: the current favours the states that scatter least, and the bands change within kT of the Fermi level. With only the temperature and the phonons' excitation changed, as in Ziman's formula, it rises by 0.340% per K at 300 K, and falls to 8.73 μΩ cm at 77 K, where that formula errs high. Half of the resistivity at 77 K comes from phonons under 7.6 meV.", "The mean free path, weighted by the current, is 6.14 nm. A square wire 8 nm wide along c, the best of three directions at right angles, would have 42.2 μΩ cm, if its walls scatter every electron diffusely. Wires in other directions may differ: in our two tests on cubic metals, they gave up to 7% more in NiAl, and about twice as much in ReO₃.", "By Drude's formula, the resistivity is scaled from the plasma energy on the Fermi surface's mesh to the converged one. The mean free path isn't scaled, and its change with the mesh isn't given. With an eighth of the points on the mesh for the Fermi surface, the resistivity comes out 17% lower, and changes by up to 26% along single directions, and the wire's differs by 8%. That is usually mostly the coarser mesh's own error, and no error bar. The full mesh's density of states is within 3% of the converged one. These numbers are from the run at 13, 39 and 103 Å. The phonons were calculated directly at none of the wavevectors that would double the primitive cell, so an instability there could be missed. Correcting the interpolated phonons on a finer mesh of k-points moves λ by an estimated 20%, so it is rougher than usual."]}, "run_times": {"this_property": ["r²SCAN single point (8 atoms, 60 k-points): 7 s on 4 vCPUs (AMD EPYC).", "r²SCAN relaxation, 2 runs (8 atoms): 14 s (243 k-points, 7 steps) and 17 s (480 k-points, 5 steps) on 16 vCPUs (AMD EPYC).", "r²SCAN DFPT electron–phonon coupling with its ground state, Boltzmann resistivity and Eliashberg equations (8 atoms, 243 k-points, 9-point q-mesh, 4,608-point fine k- and q-mesh): 30 min on 60 vCPUs (AMD EPYC).", "r²SCAN DFPT electron–phonon coupling with its ground state, Boltzmann resistivity and Eliashberg equations, stopped early after an imaginary phonon (8 atoms, 160 k-points, 20-point q-mesh): 3.9 min on 60 vCPUs (AMD EPYC).", "Together these used 34 vCPU-hours."]}}